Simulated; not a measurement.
{"formula": "Sr2Ag3In4Ga", "space_group": "P-4m2", "property": "Bader charges", "method": {"name": "r²SCAN, with Bader's analysis of the density", "program": "our DFT code", "known_error": "In our tests on over 100 crystals, our DFT code's and VASP's mean charges of an element differed by 0.01 e in the median, and by about 0.3 e at most, in perchlorates, where our DFT code's match a calculation with all the electrons."}, "notes": ["Sites are numbered by element in the order of the structure's list, and are given only where an element's atoms differ by 0.05 e or more.", "A Bader charge is not an oxidation state: in a salt it's usually smaller, and in an alloy it also counts how the atoms share the space.", "Our own script averages the atoms' charges, and gives any maximum of the density on a bond between two like atoms of a non-metal or metalloid to those atoms.", "Electrons between the atoms, as in an electride, count as an atom's unless the density has a maximum there."], "values": {"mean_charges_e": {"Sr": 1.41, "Ag": -0.7, "In": -0.1, "Ga": -0.32}, "charges_of_unlike_sites_e": {"Ag1": -0.53, "Ag2": -0.79, "In1": 0.0, "In2": 0.01, "In3": -0.2}, "mean_basin_volumes_Å3": {"Sr": 21.1, "Ag": 26.5, "In": 26.7, "Ga": 23.7}}, "structure": {"cell": {"a": 4.607, "c": 11.875}, "sites": [["Sr", "2g", 0, 0.5, 0.2461], ["Ag", "1a", 0, 0, 0], ["Ag", "2g", 0, 0.5, 0.6392], ["In", "1c", 0.5, 0.5, 0.5], ["In", "1d", 0, 0, 0.5], ["In", "2g", 0, 0.5, 0.8687], ["Ga", "1b", 0.5, 0.5, 0]], "relaxed_in": "r²SCAN", "starting_structure": "a calculated one from the Alexandria database"}, "ground_state": {"method": "r²SCAN", "program": "our DFT code", "energy_above_hull_meV_per_atom": 36, "magnetic_order": "none"}, "run_times": {"this_property": ["Our DFT code, r²SCAN single point with Bader charges (10 atoms, 384 k-points): 48 s on 4 vCPUs (AMD EPYC)."]}}